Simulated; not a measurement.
{"formula": "KBiPdCl6", "space_group": "P312", "property": "refractive index and optical absorption", "method": {"name": "r²SCAN+rVV10 by independent particles, moved to HSE06's gap, without excitons, local fields, phonons or spin–orbit coupling", "program": "dft", "known_error": "We have no test on magnets, and in our tests on 54 other crystals with direct gaps over 1.2 eV, it missed the refractive index measured below the gap by 3% on average."}, "notes": ["In a magnet one shift for all transitions is crude, and those within an ion's own shell, which colour many such crystals, are missing. With Bi, spin–orbit coupling could lower the edge by anything from almost nothing to about 1.2 eV, and no value from this spectrum is corrected for that. If p, d or f levels of Bi form a band edge, spin–orbit coupling mixes them, which can brighten a weak or forbidden transition, though not one that parity forbids.", "Spin–orbit coupling, which is left out, may change the gap and this spectrum.", "The onsets share the error of HSE06's gap. In our one test on a magnet of a 4d or 5d metal HSE06's gap was about 2 eV wider than the measured one, and in 44 magnetic insulators of 3d metals it missed by 0.7 eV on average.", "The remaining notes are on the crystal's structure and ground state.", "Without a U, the gap in r²SCAN+rVV10 of a compound with moments on an open d shell can be several times too narrow.", "r²SCAN+rVV10 can choose the wrong magnetic order, or give one to a crystal that really has none."], "caution": "Some of these results are doubtful; see the notes after them.", "values": {"refractive_index_at_long_wavelengths": 1.9, "electronic_permittivity": 3.6, "refractive_index_at_589_nm": 1.96, "refractive_index_at_589_nm_by_polarisation": {"across c": 1.98, "along c": 1.92}, "birefringence_at_long_wavelengths": 0.055, "birefringence_at_589_nm": 0.07, "abbe_number": null, "onset_of_direct_absorption_at_1_per_μm_eV": 2.76, "onset_above_band_gap_eV": 0.06, "onset_of_direct_absorption_at_10_per_μm_eV": 4.26, "direct_absorption_at_589_nm_per_μm": 0, "efficiency_of_an_ideal_solar_cell_0.5_μm_thick_by_direct_absorption_percent": 4.2}, "structure": {"cell": {"a": 6.785, "c": 6.612}, "sites": [["K", "1a", 0, 0, 0], ["Bi", "1d", "1/3", "2/3", 0.5], ["Pd", "1f", "2/3", "1/3", 0.5], ["Cl", "6l", 0.377, 0.0215, 0.7257]], "relaxed_in": "r²SCAN+rVV10", "starting_structure": "a calculated one from the Alexandria database"}, "ground_state": {"method": "r²SCAN+rVV10", "program": "dft", "energy_above_hull_meV_per_atom": 64, "magnetic_order": "antiferromagnetic"}, "notes_on_the_results": {"notes": ["Every transition is moved up by 1.19 eV, which makes the least direct gap 2.75 eV, as in HSE06. The band gap in HSE06 is 2.70 eV, and without phonons nothing is absorbed between the two.", "The transition across r²SCAN+rVV10's least direct gap is weak: its Kane energy 2|p|²/m is 0.02 eV, as a mean over polarisations (0.03 across c and 0.01 along c). The first transition at that point whose mean Kane energy is 1 eV or more lies 2.37 eV higher.", "The polarisations' onsets lie close together: their spread, from where one reaches 1 per μm to where all do, is 0.07 eV.", "Up to 10 eV, the mean ε₂, smoothed by 0.1 eV, has 6 peaks, of which the lowest in energy and the most prominent are 0.38 at 3.8 eV, 3.1 at 5.1 eV, 5.4 at 5.8 eV and 5.2 at 7.2 eV.", "The mean index rises by 0.0639 from 656 to 486 nm, for an Abbe number of 15.1, which doesn't count, since the crystal absorbs at or near those wavelengths.", "Sunlight (AM1.5G) offers 4.0 mA/cm² above the band gap of 2.70 eV, of which a film 500 nm thick on a mirror, with no reflection at its front, absorbs 1.9. With only the radiative loss of a perfect absorber with that gap, a film's efficiency would be 4.2%.", "The order of its spins splits polarisations that the given structure makes alike, so the spread of the onsets is unsure, and the birefringence may owe something to that order."]}, "run_times": {"this_property": ["HSE06 single point with band energies (18 atoms, 18 k-points, bands at 9 k-points, spin-polarised): 3.4 min on 32 vCPUs (Intel Xeon).", "r²SCAN+rVV10 single point with independent-particle optics (18 atoms, 96 k-points, 187 bands, k·p interpolation between the k-points, spin-polarised): 2.6 min on 16 vCPUs (Intel Xeon).", "r²SCAN+rVV10 single point with independent-particle optics (18 atoms, 96 k-points, 1 k-point for the optics, 44 empty bands, spin-polarised): 2.1 min on 16 vCPUs (Intel Xeon).", "Together these used 3.1 vCPU-hours."]}}